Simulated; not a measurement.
{"material": "amorphous Co₇₈B₂₂", "nominal_atomic_percent": {"B": 22.0, "Co": 78.0}, "how_its_cells_were_made": "The learned potential PET-OMat-S 1.0 cooled 4 melts of about 100 atoms (starting temperature 2500 to 2700 K) at 69 to 74 K/ps, with its pressure corrected to DFT's, to 45% of their starting temperature, and then to 300 K in a few ps. VASP, in r²SCAN at one k-point, with collinear spin from a ferromagnetic start, then relaxed each glass's atoms and volume at 0 K. So fast a quench leaves more disorder than a real glass has, and the composition may really crystallise or unmix.", "cell": "Number 1 of 4. One cell's values scatter about the glass's.", "atoms_in_the_cell": {"B": 22, "Co": 78}, "structure": {"method": "A learned potential's quench, relaxed in r²SCAN by VASP.", "cubic_cell_side_angstrom": 9.883, "positions_angstrom": {"B": [[8.77, 3.55, 5.45], [7.51, 0.02, 4.89], [4.01, 9.28, 0.47], [8.91, 3.18, 1.52], [8.64, 7.03, 2.18], [0.33, 2.57, 5.15], [2.61, 2.24, 7.84], [9.32, 1.91, 9.11], [5.91, 8.12, 2.83], [4.19, 5.71, 1.76], [2.47, 7.89, 3.39], [4.16, 5.43, 4.85], [4.42, 3.71, 1.38], [2.54, 4.72, 5.38], [9.09, 7.06, 7.07], [3.65, 3.12, 2.86], [1.27, 7.9, 0.36], [7.43, 1.64, 3.87], [8.73, 1.01, 7.66], [5.19, 2.91, 6.56], [7.0, 5.24, 8.06], [0.85, 7.47, 6.31]], "Co": [[0.51, 4.43, 2.26], [5.79, 4.94, 6.29], [1.2, 5.87, 0.05], [9.57, 3.18, 7.43], [2.61, 6.44, 7.55], [6.51, 6.39, 4.64], [9.24, 7.4, 0.31], [1.83, 4.11, 8.46], [0.67, 6.64, 2.94], [5.02, 7.47, 0.9], [5.11, 6.44, 8.31], [1.79, 2.71, 3.63], [9.21, 0.41, 3.65], [0.11, 8.78, 2.06], [0.74, 5.41, 6.8], [7.45, 0.91, 9.23], [0.5, 1.65, 1.75], [8.34, 5.25, 3.59], [3.68, 4.44, 7.14], [5.38, 1.45, 8.06], [3.74, 2.9, 9.32], [7.88, 1.4, 1.68], [7.05, 6.83, 9.58], [5.83, 5.01, 0.61], [9.02, 2.83, 3.52], [4.7, 9.17, 6.99], [3.32, 0.43, 8.68], [1.86, 0.23, 3.04], [5.64, 0.37, 0.95], [7.47, 8.71, 1.25], [3.54, 1.53, 1.39], [0.85, 8.55, 4.46], [8.54, 5.3, 1.05], [9.68, 9.85, 9.81], [4.1, 3.38, 4.92], [8.63, 1.52, 5.7], [2.35, 3.7, 1.19], [5.56, 2.25, 2.87], [6.73, 6.43, 2.26], [9.3, 6.78, 5.06], [8.03, 8.17, 3.7], [5.88, 2.54, 0.46], [1.89, 3.06, 6.19], [2.69, 7.13, 1.57], [9.26, 9.08, 6.28], [1.55, 1.85, 9.6], [7.76, 3.55, 9.42], [2.75, 5.02, 3.28], [4.34, 6.96, 3.47], [0.68, 7.91, 8.29], [7.14, 3.76, 2.18], [6.85, 3.51, 4.66], [5.81, 8.63, 4.95], [3.76, 1.2, 3.9], [3.41, 9.0, 4.85], [2.27, 8.85, 6.82], [0.92, 0.9, 7.54], [2.06, 9.64, 0.78], [4.04, 9.15, 2.48], [6.42, 0.1, 3.13], [1.38, 0.83, 5.24], [8.96, 5.61, 8.56], [6.95, 7.27, 6.89], [0.15, 3.7, 0.0], [2.26, 6.68, 5.09], [3.16, 7.93, 9.13], [7.2, 2.85, 7.1], [7.01, 9.87, 6.9], [4.45, 7.0, 6.09], [3.55, 5.39, 9.71], [5.56, 3.89, 8.42], [5.2, 4.68, 3.15], [5.78, 8.87, 8.95], [5.8, 1.35, 5.33], [3.53, 1.25, 6.29], [8.22, 8.58, 8.45], [8.14, 5.16, 6.31], [0.59, 4.62, 4.64]]}}, "density": {"method": "The volume that VASP's r²SCAN gave after the learned potential's quench.", "known_error": "Against 31 measured amorphous metals it was 3% high on average, and its root-mean-square error in a change was 9%.", "g_per_cm3": 8.32}}